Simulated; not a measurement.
{"formula": "ScGaAl", "space_group": "Pnma", "property": "electric field gradients and quadrupole couplings", "method": {"name": "r²SCAN", "program": "dft", "known_error": "In our tests on 74 crystals, 83 quadrupole couplings of various elements lay typically 10% from the measured ones, and within 25% four times in five, though small ones can be far off."}, "notes": ["The gradients are for atoms at rest. Vzz is the tensor's principal value of largest size. A coupling is the size of eQVzz/h, for the isotope's tabulated quadrupole moment Q (Stone, IAEA, INDC(NDS)-0833, 2021)."], "caution": "Some of these results are doubtful; see the notes after them.", "values": {"sites": {"Sc": {"Vzz_1e21_V_per_m2": -0.72, "asymmetry": 0.64, "isotope": "45Sc", "quadrupole_coupling_size_MHz": 3.81, "highest_NQR_line_MHz": 0.781}, "Ga": {"Vzz_1e21_V_per_m2": 5.45, "asymmetry": 0.11, "isotope": "69Ga", "quadrupole_coupling_size_MHz": 22.5, "highest_NQR_line_MHz": 11.3}, "Al": {"Vzz_1e21_V_per_m2": 1.13, "asymmetry": 0.55, "Vzz_axis": "at 77° to its shortest bond (to Ga)", "isotope": "27Al", "quadrupole_coupling_size_MHz": 4.0, "highest_NQR_line_MHz": 1.14}}}, "structure": {"cell": {"a": 6.671, "b": 4.06, "c": 7.965}, "sites": [["Sc", "4c", 0.0163, 0.25, 0.1819], ["Ga", "4c", 0.2688, 0.25, 0.8863], ["Al", "4c", 0.1629, 0.25, 0.5692]], "relaxed_in": "r²SCAN", "starting_structure": "a calculated one from the Alexandria database"}, "ground_state": {"method": "r²SCAN", "program": "dft", "energy_above_hull_meV_per_atom": 4, "magnetic_order": "none"}, "notes_on_the_results": {"notes": ["By Löwdin's projections, Al's p orbital along the axis of Vzz holds 0.71 electrons, and the two across it 0.76 each on average. These counts move charge from anions to cations, so they compare only between sites with like neighbours, and to about 0.03 electron. In our tests an imbalance of under 0.2 electron followed the gradient poorly.", "At Sc and Ga, a coarser mesh of k-points may change the gradient by up to a quarter, or by 0.04 × 10²¹ V/m² where it is small."]}, "run_times": {"this_property": ["r²SCAN single point with electric field gradients, 2 runs (12 atoms): 6 s (420 k-points) and 11 s (896 k-points) on 16 vCPUs (AMD EPYC).", "r²SCAN single point (12 atoms, 420 k-points): 12 s on 16 vCPUs (AMD EPYC).", "Together these used 7.7 vCPU-minutes."]}}